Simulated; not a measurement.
{"material": "amorphous SiO₂/largely crystalline HfO₂ with an oxide layer of Ti", "family": "dipole layers between amorphous silica and largely crystalline hafnia", "design": {"dopant": "Ti", "codopant": null, "share": 50}, "added_cations_1e14_per_cm2": {"Ti": 7.26}, "method": "Learned potentials made this structure. NEP89 quenched the two films, and PET-MAD relaxed them, and then, with every mass set to 25 u, melted the middle of the stack at 5000 K, held it at 3200 K for 4.5 ps, cooled it to 1400 K in 9 ps and then to 100 K, and relaxed it. r²SCAN at 500 eV (PAW, Γ point, dipole correction) then relaxed it for up to 12 steps, towards 0.12 eV/Å. Atoms tagged 0 stayed where the potentials put them, and those tagged 2 moved as one body. The undoped stacks' and crystalline oxides' values were calculated beforehand in the DFT code, with the same PAW files. A threshold shift is the vacuum step of a blank, which is the same stack with a layer of HfO₂, less this stack's.", "check_against_measurements": "This method missed its check: for six elements, differences between mean shifts were 0.32 V off, where 0.25 was allowed and predicting no change gives 0.44. That supports a large change's direction, and not its size. The other quantities are unchecked. Measured with Ti alone, in other stacks: about +0.25 V for 1 nm of its oxide (Maeng et al., Applied Physics Letters 96, 082905, 2010).", "limits": "There is no silicon channel, gate metal or fixed charge, and the layer was put at the interface by hand. The potentials have no explicit long-range electrostatics. PET-MAD's energies favour large dipoles more than r²SCAN's do, so it probably exaggerates differences between layers. The slab's free faces can set its gap. The melt's height is fixed by an assumed volume for each oxide, which the added thickness mostly repeats.", "note": "This is one small glass. Its step scatters from glass to glass by 0.6 to 1.2 V, depending on the layer, so only the mean of many is a prediction. A state's shares are as the DFT code divides it among the atoms, and another division would give other shares.", "zero_of_the_shifts": "The blank only adds HfO₂ to HfO₂, which should shift nothing, yet its vacuum step lies 0.26 ± 0.05 V from that of the stack with no layer, for an unknown cause. So the zero of these shifts is unsure by about that much, and those from the blank were mostly more negative than the measured ones. This layer's mean shift is negative from the blank and positive from the stack with no layer, so the calculation doesn't show which way it moves a threshold.", "threshold_shift_of_all_cells_V": {"mean": -0.029, "standard_error": 0.062, "cells": 127, "mean_from_the_stack_with_no_layer": 0.234}, "r2SCAN": {"vacuum_step_hafnia_less_silica_eV": -1.347, "slab_gap_eV": 3.185, "highest_filled_state_shares": {"Si": 0.0, "O": 0.95, "Hf": 0.04, "Ti": 0.01}, "lowest_empty_state_shares": {"Si": 0.0, "O": 0.24, "Hf": 0.03, "Ti": 0.73}, "threshold_shift_V": -0.436, "largest_force_left_eV_per_angstrom": 0.112, "dopants": {"Ti": {"effective_coordination_number": 4.44, "oxygen_bond_angstrom": 1.881, "share_of_its_oxygens_on_Si": 0.15, "share_of_its_oxygens_on_Hf": 0.85}}, "Si_O_Si_bridges": 44, "oxygens_on_one_Si": 8, "O_O_bonds": 0}, "structure_from_the_learned_potentials": {"cell_angstrom": [10.5, 10.5, 29.0], "elements": "Si Si Si O O Si O Si O O O O O Si O Si O Si O O O Si O O Si O O O O O Si Si Si O Si Si O Si O O O O Si O Si O O O O O Si Si O O O Si Si O O O Si O O Si O O O O O O O O O O Hf O Hf Hf Hf O O Hf O O O O O O Hf Hf O Hf Hf O O Hf Hf O O Hf Hf Hf O O O Hf O Hf O Hf Hf O O O O O Hf O O Hf O O O O O O O O O O Hf O O O O O Hf O O Hf O O O Hf Ti Ti O Ti O O O O Ti O O O O O O Ti Ti O Ti O O O O Ti", "tags": "011111111000010101011101111100100011001111100111110000000001000010010111211122221121122112212122121221212111221211121122111121211211222121222221111111111111111111111111", "positions_angstrom": [[6.223, 4.49, 6.668], [6.278, 4.159, 9.785], [8.574, 2.367, 10.538], [4.997, 4.575, 12.732], [7.861, 9.198, 13.098], [1.243, 5.59, 10.96], [1.036, 4.892, 9.508], [9.648, 5.353, 13.206], [0.269, 4.971, 12.107], [4.187, 0.811, 6.018], [7.568, 8.087, 6.119], [6.368, 3.982, 8.196], [7.666, 4.291, 5.92], [4.111, 8.351, 11.694], [9.73, 7.758, 7.6], [3.094, 1.39, 11.734], [4.166, 2.169, 8.212], [6.708, 10.145, 12.456], [9.373, 4.705, 7.855], [0.061, 0.282, 13.623], [3.562, 0.778, 13.154], [0.115, 0.509, 12.041], [4.89, 8.663, 6.473], [6.191, 3.786, 18.281], [7.847, 7.614, 12.728], [6.824, 5.648, 10.041], [7.408, 7.755, 11.154], [7.065, 0.125, 10.952], [3.679, 10.112, 8.311], [10.27, 10.38, 7.328], [7.505, 0.164, 9.371], [9.988, 9.17, 8.342], [6.169, 7.696, 6.928], [6.127, 0.39, 8.493], [6.384, 7.185, 10.037], [3.916, 4.314, 11.568], [9.416, 6.224, 5.571], [9.2, 7.764, 6.066], [9.612, 3.513, 10.183], [2.793, 5.46, 11.4], [3.607, 7.634, 13.035], [0.099, 9.539, 11.336], [1.25, 8.704, 10.538], [8.571, 9.499, 9.019], [10.389, 3.931, 8.867], [2.792, 9.008, 10.986], [8.385, 1.499, 9.188], [7.12, 3.105, 10.728], [0.927, 7.157, 10.801], [6.828, 6.826, 13.732], [9.216, 4.729, 6.224], [3.746, 9.859, 6.691], [6.428, 7.874, 8.552], [5.076, 3.48, 6.063], [2.205, 9.547, 6.15], [0.645, 10.102, 5.995], [0.906, 2.618, 6.325], [0.977, 9.071, 8.962], [0.717, 1.18, 5.523], [4.726, 4.112, 10.189], [3.995, 2.358, 6.592], [5.842, 6.102, 6.63], [2.51, 2.918, 6.199], [4.596, 0.791, 8.974], [4.155, 0.962, 10.53], [0.59, 2.769, 7.945], [10.373, 3.712, 5.648], [1.516, 1.108, 11.466], [10.183, 8.895, 5.3], [9.287, 6.918, 12.914], [6.402, 0.685, 13.695], [4.88, 7.433, 10.608], [9.787, 4.732, 21.878], [5.458, 8.694, 14.826], [6.39, 2.152, 19.574], [2.221, 6.714, 15.274], [1.038, 0.597, 22.171], [6.287, 8.505, 23.268], [2.783, 3.258, 23.27], [6.287, 9.979, 21.879], [2.852, 0.631, 18.097], [6.234, 7.288, 16.167], [6.286, 2.006, 21.686], [3.368, 3.492, 18.136], [7.901, 8.741, 19.741], [4.535, 1.962, 23.643], [1.037, 1.967, 23.643], [4.877, 5.701, 15.389], [2.957, 2.053, 19.53], [9.786, 3.26, 23.271], [2.788, 9.982, 21.885], [9.703, 7.587, 19.603], [6.284, 3.257, 23.27], [1.679, 4.427, 16.402], [1.037, 7.215, 23.644], [9.79, 8.509, 23.272], [6.319, 4.868, 14.109], [2.787, 2.009, 21.685], [2.72, 5.949, 18.114], [4.536, 0.595, 22.17], [4.534, 5.843, 22.164], [7.919, 5.012, 18.258], [6.29, 7.255, 21.681], [4.411, 8.69, 19.366], [8.032, 1.962, 23.642], [0.947, 10.157, 18.357], [4.687, 0.971, 19.937], [4.121, 9.603, 17.487], [8.038, 7.212, 23.637], [1.036, 5.848, 22.168], [6.167, 7.66, 19.557], [1.033, 4.409, 23.697], [6.438, 8.873, 17.633], [4.623, 3.451, 20.242], [5.225, 9.437, 12.276], [4.535, 4.403, 23.692], [0.798, 4.873, 18.169], [0.949, 8.64, 19.89], [9.793, 2.011, 21.687], [2.787, 8.507, 23.27], [2.328, 8.687, 17.861], [9.724, 6.201, 18.137], [1.022, 6.067, 19.985], [7.953, 0.795, 20.059], [8.035, 4.404, 23.693], [4.289, 7.624, 16.724], [9.789, 9.982, 21.884], [7.959, 6.148, 20.002], [0.767, 3.253, 19.309], [6.286, 4.729, 21.878], [2.638, 7.478, 19.528], [4.499, 6.178, 20.046], [4.538, 7.21, 23.637], [2.785, 7.258, 21.684], [9.797, 7.261, 21.684], [1.112, 0.891, 20.043], [8.035, 5.844, 22.166], [9.653, 9.025, 18.085], [2.783, 4.731, 21.882], [8.036, 0.593, 22.17], [4.539, 9.652, 23.695], [8.035, 9.654, 23.696], [1.039, 9.657, 23.7], [6.997, 1.315, 15.752], [4.601, 10.379, 14.375], [4.602, 4.591, 18.901], [9.04, 2.13, 15.26], [3.041, 5.53, 16.3], [0.731, 0.182, 16.384], [6.82, 3.269, 15.27], [3.108, 2.981, 11.891], [3.134, 9.541, 15.27], [9.761, 2.172, 19.684], [6.216, 6.306, 18.061], [7.629, 5.576, 16.069], [6.917, 1.154, 17.802], [9.427, 3.955, 17.214], [8.325, 10.268, 16.033], [8.321, 3.347, 19.575], [8.128, 10.12, 18.36], [3.583, 7.84, 14.858], [9.661, 0.992, 18.316], [8.849, 4.021, 15.485], [10.188, 4.984, 14.698], [9.312, 1.456, 11.674], [8.239, 4.498, 13.329], [5.039, 0.629, 15.994], [9.917, 0.48, 15.317]]}, "structure_after_r2SCAN": {"cell_angstrom": [10.5, 10.5, 29.0], "elements": "Si Si Si O O Si O Si O O O O O Si O Si O Si O O O Si O O Si O O O O O Si Si Si O Si Si O Si O O O O Si O Si O O O O O Si Si O O O Si Si O O O Si O O Si O O O O O O O O O O Hf O Hf Hf Hf O O Hf O O O O O O Hf Hf O Hf Hf O O Hf Hf O O Hf Hf Hf O O O Hf O Hf O Hf Hf O O O O O Hf O O Hf O O O O O O O O O O Hf O O O O O Hf O O Hf O O O Hf Ti Ti O Ti O O O O Ti O O O O O O Ti Ti O Ti O O O O Ti", "tags": "011111111000010101011101111100100011001111100111110000000001000010010111211122221121122112212122121221212111221211121122111121211211222121222221111111111111111111111111", "positions_angstrom": [[6.223, 4.49, 6.668], [6.279, 4.195, 9.776], [8.557, 2.386, 10.501], [4.973, 4.672, 12.701], [7.857, 9.332, 13.058], [1.247, 5.642, 10.908], [1.042, 4.904, 9.48], [9.654, 5.499, 13.126], [0.259, 5.048, 12.051], [4.187, 0.811, 6.018], [7.568, 8.087, 6.119], [6.368, 3.982, 8.196], [7.666, 4.291, 5.92], [4.11, 8.414, 11.68], [9.73, 7.758, 7.6], [3.055, 1.489, 11.651], [4.166, 2.169, 8.212], [6.686, 10.245, 12.394], [9.373, 4.705, 7.855], [0.149, 0.396, 13.555], [3.49, 0.883, 13.075], [0.127, 0.574, 11.969], [4.89, 8.663, 6.473], [6.269, 4.037, 18.134], [7.859, 7.749, 12.709], [6.839, 5.676, 10.052], [7.391, 7.815, 11.148], [7.076, 0.203, 10.903], [3.679, 10.112, 8.311], [10.27, 10.38, 7.328], [7.522, 0.191, 9.332], [9.988, 9.17, 8.342], [6.169, 7.696, 6.928], [6.127, 0.39, 8.493], [6.378, 7.208, 10.041], [3.902, 4.401, 11.53], [9.416, 6.224, 5.571], [9.2, 7.764, 6.066], [9.602, 3.534, 10.179], [2.795, 5.56, 11.357], [3.61, 7.744, 13.043], [0.108, 9.581, 11.327], [1.253, 8.738, 10.532], [8.571, 9.499, 9.019], [10.389, 3.931, 8.867], [2.791, 9.051, 10.964], [8.394, 1.53, 9.136], [7.105, 3.12, 10.703], [0.902, 7.198, 10.764], [6.85, 6.994, 13.758], [9.216, 4.729, 6.224], [3.746, 9.859, 6.691], [6.428, 7.874, 8.552], [5.076, 3.48, 6.063], [2.205, 9.547, 6.15], [0.645, 10.102, 5.995], [0.906, 2.618, 6.325], [0.977, 9.071, 8.962], [0.717, 1.18, 5.523], [4.725, 4.181, 10.165], [3.995, 2.358, 6.592], [5.842, 6.102, 6.63], [2.51, 2.918, 6.199], [4.596, 0.791, 8.974], [4.152, 1.017, 10.513], [0.59, 2.769, 7.945], [10.373, 3.712, 5.648], [1.491, 1.192, 11.329], [10.183, 8.895, 5.3], [9.309, 7.071, 12.871], [6.388, 0.838, 13.58], [4.879, 7.456, 10.625], [9.838, 5.029, 21.685], [5.428, 8.905, 14.71], [6.449, 2.402, 19.393], [2.228, 6.832, 15.238], [1.089, 0.894, 21.978], [6.338, 8.802, 23.075], [2.834, 3.556, 23.077], [6.338, 10.276, 21.685], [2.911, 0.893, 17.943], [6.249, 7.482, 16.011], [6.337, 2.304, 21.492], [3.511, 3.735, 17.881], [7.966, 9.02, 19.562], [4.586, 2.259, 23.45], [1.087, 2.264, 23.45], [4.917, 5.828, 15.352], [3.001, 2.354, 19.324], [9.837, 3.558, 23.077], [2.839, 10.279, 21.691], [9.772, 7.848, 19.414], [6.334, 3.554, 23.076], [1.658, 4.492, 16.261], [1.088, 7.512, 23.45], [9.84, 8.807, 23.079], [6.316, 5.003, 14.054], [2.838, 2.306, 21.492], [2.716, 6.148, 17.914], [4.587, 0.892, 21.976], [4.585, 6.14, 21.97], [7.98, 5.259, 18.111], [6.34, 7.552, 21.488], [4.457, 8.954, 19.222], [8.083, 2.259, 23.448], [1.019, 10.414, 18.204], [4.745, 1.253, 19.738], [4.191, 9.869, 17.362], [8.088, 7.509, 23.444], [1.087, 6.145, 21.974], [6.23, 7.942, 19.373], [1.083, 4.706, 23.503], [6.472, 9.128, 17.48], [4.633, 3.734, 20.068], [5.211, 9.541, 12.19], [4.586, 4.7, 23.498], [0.8, 5.121, 17.99], [1.017, 8.906, 19.725], [9.843, 2.308, 21.493], [2.838, 8.804, 23.077], [2.387, 8.936, 17.694], [9.756, 6.468, 17.933], [1.043, 6.347, 19.788], [8.019, 1.074, 19.876], [8.086, 4.702, 23.499], [4.349, 7.857, 16.621], [9.84, 10.279, 21.69], [8.019, 6.436, 19.824], [0.87, 3.523, 19.141], [6.336, 5.026, 21.685], [2.693, 7.722, 19.327], [4.538, 6.45, 19.836], [4.589, 7.507, 23.444], [2.836, 7.556, 21.49], [9.848, 7.558, 21.491], [1.16, 1.177, 19.857], [8.086, 6.141, 21.972], [9.733, 9.279, 17.914], [2.834, 5.028, 21.688], [8.087, 0.89, 21.977], [4.59, 9.949, 23.502], [8.086, 9.951, 23.502], [1.09, 9.954, 23.507], [7.039, 1.473, 15.601], [4.581, 10.564, 14.287], [4.687, 4.853, 18.716], [9.06, 2.306, 15.114], [3.039, 5.551, 16.16], [0.821, 0.464, 16.25], [6.832, 3.413, 15.169], [3.068, 3.077, 11.826], [3.123, 9.765, 15.217], [9.829, 2.438, 19.5], [6.299, 6.562, 17.902], [7.661, 5.708, 15.952], [6.968, 1.392, 17.638], [9.481, 4.144, 17.109], [8.378, 10.454, 15.929], [8.388, 3.613, 19.425], [8.192, 10.365, 18.182], [3.523, 8.046, 14.856], [9.716, 1.251, 18.138], [8.868, 4.192, 15.39], [10.199, 5.164, 14.618], [9.296, 1.476, 11.634], [8.236, 4.668, 13.243], [5.069, 0.836, 15.882], [9.974, 0.678, 15.217]]}, "run_times": ["melt and quench of 2 cells with the learned potential PET-MAD, 64 runs (168 atoms): 2,288 to 5,323 s each on 4 vCPUs (AMD EPYC, Intel Xeon).", "r²SCAN relaxation, 128 runs (168 atoms): 71 to 881 s each on 16 vCPUs (AMD EPYC, Intel Xeon).", "HSE06 single point, 4 runs (168 atoms): 429 to 846 s each on 16 vCPUs (AMD EPYC, Intel Xeon)."]}